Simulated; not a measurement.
{"formula": "CeHf3O8", "space_group": "P1", "property": "point defect", "of": {"defect": "Nb on Hf's site", "site": ["Hf", "1a", 0.0246, 0.5139, 0.4563]}, "method": {"name": "r²SCAN supercell at one k-point, searched from several starting structures in PBEsol, corrected for its size, and set against HSE06's band edges", "program": "VASP 6.6.1, with our DFT code for the band edges and the permittivity, and pydefect 0.10.1 for the correction", "known_error": "Twenty donors' levels were 0.15 eV from measured ones on average, but the seven deeper than 0.1 eV were 0.4 off and the worst 1.4; formation energies were 0.5 eV off for Schottky and Frenkel pairs, nearly all in halides, and a like calculation of neutral oxygen vacancies was 0.8 eV off."}, "notes": ["The band edges are HSE06's, by our DFT code, 3.7 eV apart. Aligned by the mean electrostatic potential, HSE06's valence-band top lies 0.66 eV below r²SCAN's, and its conduction-band bottom 0.85 eV above r²SCAN's, whose gap is 2.15 eV with the supercell's settings. These values leave out spin–orbit coupling, which narrows the ground state's gap by 0.12 eV. Unless it is said below, a deep level stays put while those edges move, so its depth changes by that edge's shift.", "Only the nearest neighbours are listed, so longer bonds may be left out.", "The remaining notes are on the crystal's structure and ground state.", "The gap in r²SCAN is typically 20 to 30% too narrow, by our tests.", "With spin–orbit coupling a gap in r²SCAN is usually too narrow, so it needn't be nearer the real one than the gap without."], "caution": "Some of these results are doubtful; see the notes after them.", "structure": {"cell": {"a": 5.154, "b": 5.175, "c": 5.311, "alpha": 91.42, "beta": 90.39, "gamma": 91.58}, "sites": [["Ce", "1a", 0, 0, 0], ["Hf", "1a", 0.0246, 0.5139, 0.4563], ["Hf", "1a", 0.4815, 0.5132, 0.9538], ["Hf", "1a", 0.4838, 0.0194, 0.513], ["O", "1a", 0.2192, 0.2694, 0.705], ["O", "1a", 0.244, 0.7559, 0.74], ["O", "1a", 0.2951, 0.7592, 0.2535], ["O", "1a", 0.2996, 0.2706, 0.2233], ["O", "1a", 0.6626, 0.1782, 0.8456], ["O", "1a", 0.7218, 0.6904, 0.6495], ["O", "1a", 0.8116, 0.6293, 0.1434], ["O", "1a", 0.8166, 0.1615, 0.365]], "relaxed_in": "r²SCAN", "starting_structure": "an ordered model of a disordered alloy, made by putting other elements into a structure from the Materials Project or the Crystallography Open Database and relaxing it with the learned potential PET-OMat"}, "values": {"stable_charges": null, "transition_levels": null}, "ground_state": {"method": "r²SCAN", "program": "our DFT code", "energy_above_hull_meV_per_atom": 56, "magnetic_order": "none"}, "notes_on_the_results": {"notes": ["Charges from +1 to −1 were calculated, in a supercell of 96 atoms whose images lie 10.6 Å apart. There, at one mean-value k-point, away from Γ, VASP relaxed ten defect structures with PBEsol, and then, with r²SCAN, the best at each charge that the defect held. A relaxation stops, often at its first step in the second functional, once it is predicted to gain under 4 meV more in the first or 8 meV in the second, and that gain is counted. One that runs out of steps may have up to 50 meV left. The size correction (after Kumagai and Oba) uses a static permittivity of 25 to 32 by axis. Of three sites it is on the one that is lowest at a charge of +1, by 0.01 and 0.03 eV in PBEsol. Its other charges were started only there, and on another site its levels may differ.", "The defect's levels aren't settled, since at a charge of 0 and −1 a run didn't finish or didn't settle.", "The study goes on without counting those runs of the defect, so none of the numbers below is settled. That leaves no calculated state at a charge of −1, though one there may be stable. It may lie far lower, so any formation energy below may be far too high, and any charge beyond those that were calculated is a guess. As the Fermi level rises through the gap, the defect's charge goes from +1 to 0. (+1/0) lies 2.91 eV above the valence-band top and 0.75 eV below the conduction-band bottom: its electron traps itself on a single Ce (one with 8 O neighbours). That comes from the closed shell's own orbital, counted from the band edge, which avoids the self-interaction that spreads such a carrier. This level moves with that edge, so HSE06's shift is no part of its depth.", "At a charge of +1, it has 7 O at 1.93 to 2.31 Å, where Hf had 7 O at 2.09 to 2.27 Å. At a charge of 0 the defect has the trapped electron. 97% of its orbital is on one Ce. The Ce's 8 bonds to O, of 2.16 to 2.76 Å, lengthen by between 0.03 and 0.08 Å.", "Formation energy, not settled: −0.04 eV with the Fermi level in mid-gap (−1.87 eV at the valence-band top and 1.04 eV at the conduction-band bottom), under the conditions of growth that favour the defect most, with chemical potentials, counted from the elements at 0 K, of −2.90 eV for Nb and −5.14 eV for Hf, in equilibrium with solid HfO₂ from the Materials Project and solid CeNbO₄ from the Materials Project. Where the energy is below zero, the defect would form until it had moved the Fermi level. These energies put the crystal 56 meV per atom above its competing phases of other formulas, so it is taken as level with them, which narrows the chemical potentials' range or fixes them.", "At a charge of 0 the defect can capture a hole from the valence-band top, which frees 2.91 eV. Its luminescence isn't settled, since its levels aren't, so these numbers are only for information. The atoms then move, by 1.3 amu^½ Å in mass-weighted distance, and give 0.59 eV to phonons, so the emission peaks at 2.32 eV. Of that relaxation, 0.26 eV is the correction for the cell's size, mostly for the ions' polarisation beyond it. The motion and its forces are only those within the cell. By the forces that set off that motion, the phonons' mean energy is 68 meV, and so the Huang–Rhys factor is 8.7. That makes the band 0.47 eV wide at half its height in the cold, and 0.51 eV at 300 K. The two states' parabolas cross 2.3 eV up, which is the classical barrier to capture without light. Any error in HSE06's gap passes into these energies.", "At a charge of 0 and −1 at least one starting structure didn't settle, or rearranged the whole cell, and is left out. Where Nb has a partly filled d or f shell, its levels are less sure, since r²SCAN misplaces such a shell. Much of the conduction-band bottom lies on Ce, whose 4f levels r²SCAN misplaces, so the defect's levels are less sure than usual."]}, "run_times": {"this_property": ["Our DFT code, r²SCAN single point (12 atoms, 72 k-points): 21 s on 4 vCPUs (AMD EPYC).", "Our DFT code, HSE06 single point with band energies (12 atoms, 72 k-points, bands at 3 k-points): 1.7 min on 16 vCPUs (AMD EPYC).", "Our DFT code, r²SCAN single point with band energies (12 atoms, 128 k-points, bands at 4 k-points): 43 s on 4 vCPUs (AMD EPYC).", "Our DFT code, r²SCAN DFPT Γ-point phonons, permittivity and Born charges with their ground state (12 atoms, 108 k-points, 144-point k-mesh for the field's response in a reduced basis): 17 min on 16 vCPUs (AMD EPYC).", "pydefect, finite-size charge corrections, 14 runs: 2 to 4 s each on 4 vCPUs (AMD EPYC), summing to 42 s.", "Its runs, timed or not, include those on the perfect crystal, and any on an element, but not those behind its hull of competing phases."]}}